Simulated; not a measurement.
{"formula": "Au4GeP10", "space_group": "R3m", "property": "band gap", "method": {"name": "HSE06, without phonons or spin–orbit coupling, but for the values that name the coupling", "program": "dft", "known_error": "In our tests HSE06 closed several narrow gaps, of up to 0.3 eV, and an optical one of 0.75 eV. A zero can also be false where the real crystal has a lower symmetry."}, "structure": {"cell": {"a": 7.347, "c": 18.295}, "sites": [["Au", "3a", 0, 0, 0], ["Au", "9b", 0.132, 0.868, 0.4663], ["Ge", "3a", 0, 0, 0.5824], ["P", "3a", 0, 0, 0.1296], ["P", "9b", 0.1613, 0.8387, 0.3302], ["P", "9b", 0.1713, 0.8287, 0.8338], ["P", "9b", 0.1737, 0.8263, 0.9533]], "relaxed_in": "r²SCAN", "starting_structure": "a guess, made by putting other elements into a structure that a learned potential had relaxed, and scaling its cell"}, "values": {"band_gap_eV": 0.0, "band_gap_with_spin_orbit_eV": 0.0}, "ground_state": {"method": "r²SCAN", "program": "dft", "energy_above_hull_meV_per_atom": 35, "band_gap_eV": 0.0, "band_gap_with_spin_orbit_eV": 0.0, "magnetic_order": "none"}, "notes_on_the_results": {"notes": ["When HSE06 is made self-consistent with spin–orbit coupling, there is still no gap."]}, "run_times": {"this_property": ["HSE06 single point with band energies (15 atoms, 4×4×4 k-mesh, bands at 4 k-points): 2.2 min on 16 vCPUs (AMD EPYC).", "r²SCAN+SOC single point with band energies (15 atoms, 98 k-points, with a search for the band edges over many further k-points): 76 s on 16 vCPUs (AMD EPYC).", "HSE06+SOC single point with band energies (15 atoms, 4×4×4 k-mesh, bands at 4 k-points): 9.7 min on 32 vCPUs (AMD EPYC).", "Together these used 6.1 vCPU-hours."]}}